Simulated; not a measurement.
{"formula": "BaSr2SnO5", "space_group": "Immm", "property": "Bader charges", "method": {"name": "r²SCAN, with Bader's analysis of the density", "program": "our DFT code", "known_error": "In our tests on over 100 crystals, our DFT code's and VASP's mean charges of an element differed by 0.01 e in the median, and by about 0.3 e at most, in perchlorates, where our DFT code's match a calculation with all the electrons."}, "notes": ["A Bader charge is not an oxidation state: in a salt it's usually smaller, and in an alloy it also counts how the atoms share the space.", "Our own script averages the atoms' charges, and gives any maximum of the density on a bond between two like atoms of a non-metal or metalloid to those atoms.", "The values leave out spin–orbit coupling.", "The remaining notes are on the crystal's structure and ground state.", "The gap in r²SCAN is typically 20 to 30% too narrow, by our tests."], "structure": {"cell": {"a": 4.035, "b": 6.058, "c": 11.865}, "sites": [["Ba", "2a", 0, 0, 0], ["Sr", "4j", 0.5, 0, 0.2845], ["Sn", "2c", 0.5, 0.5, 0], ["O", "2d", 0.5, 0, 0.5], ["O", "8l", 0, 0.237, 0.3716]], "relaxed_in": "r²SCAN", "starting_structure": "a calculated one from the Alexandria database"}, "values": {"mean_charges_e": {"Ba": 1.57, "Sr": 1.56, "Sn": 2.51, "O": -1.44}, "mean_basin_volumes_Å3": {"Ba": 25.1, "Sr": 17.0, "Sn": 9.6, "O": 15.3}}, "ground_state": {"method": "r²SCAN", "program": "our DFT code", "energy_above_hull_meV_per_atom": 14, "magnetic_order": "none"}, "run_times": {"this_property": ["Our DFT code, r²SCAN single point with Bader charges (9 atoms, 240 k-points): 13 s on 4 vCPUs (AMD EPYC)."]}}